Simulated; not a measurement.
{"formula": "CsRb2KV2O7", "space_group": "C2/m", "property": "Bader charges", "method": {"name": "r²SCAN, with Bader's analysis of the density", "program": "our DFT code", "known_error": "In our tests on over 100 crystals, our DFT code's and VASP's mean charges of an element differed by 0.01 e in the median, and by about 0.3 e at most, in perchlorates, where our DFT code's match a calculation with all the electrons."}, "notes": ["Sites are numbered by element in the order of the structure's list, and are given only where an element's atoms differ by 0.05 e or more.", "A Bader charge is not an oxidation state: in a salt it's usually smaller, and in an alloy it also counts how the atoms share the space.", "Our own script averages the atoms' charges, and gives any maximum of the density on a bond between two like atoms of a non-metal or metalloid to those atoms.", "The remaining notes are on the crystal's structure and ground state.", "In a chromate or an alkali metal's vanadate, the gap in r²SCAN can be too wide, as four were by 15 to 23% in our tests."], "values": {"mean_charges_e": {"Cs": 0.87, "Rb": 0.88, "K": 0.88, "V": 2.22, "O": -1.13}, "charges_of_unlike_sites_e": {"O1": -1.22, "O2": -1.11, "O3": -1.12}, "mean_basin_volumes_Å3": {"Cs": 33.5, "Rb": 26.5, "K": 20.5, "V": 7.7, "O": 18.9}}, "structure": {"cell": {"a": 10.515, "b": 6.534, "c": 7.603, "beta": 102.73}, "sites": [["Cs", "2a", 0, 0, 0], ["Rb", "4i", 0.3284, 0, 0.7963], ["K", "2c", 0, 0, 0.5], ["V", "4i", 0.3599, 0, 0.3124], ["O", "2d", 0, 0.5, 0.5], ["O", "4i", 0.218, 0, 0.3803], ["O", "8j", 0.1275, 0.2892, 0.8101]], "relaxed_in": "r²SCAN", "starting_structure": "a calculated one from the Open Quantum Materials Database"}, "ground_state": {"method": "r²SCAN", "program": "our DFT code", "energy_above_hull_meV_per_atom": 26, "magnetic_order": "none"}, "run_times": {"this_property": ["Our DFT code, r²SCAN single point with Bader charges (13 atoms, 144 k-points): 36 s on 4 vCPUs (Intel Xeon)."]}}